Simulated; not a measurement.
{"formula": "AgCu4F8", "space_group": "C2/m", "property": "relaxed structure and formation energy", "method": {"name": "r²SCAN", "program": "dft", "known_error": "On oxides and halides in our tests, it missed measured formation enthalpies by 0.07 eV per atom and volumes by 1% on average. Its competing phases and elements may have used any of our builds. Put on one zero, their energies agreed within 0.13 meV per atom in nine of ten, but about one magnetic run in fifty ended in another state."}, "notes": ["A learned potential took the relaxation's first steps, and DFT finished it. No distortion of lower symmetry was looked for, except any that an order of spins or orbitals brings, so the crystal may be unstable against one.", "The hull is built from a list of measured and predicted phases of these elements, in the same method. Most of those were relaxed by a learned potential and then loosely by DFT, which in a few left the potential's cell as it was.", "In our tests the cohesive energies of 22 transition metals missed by 0.4 eV per atom on average, and a compound carries its elements' errors in proportion.", "The states at the Fermi level are averaged over about 0.1 eV.", "A label such as Cu1 counts that element's sites, in the structure's order.", "The formation energy is relative to fcc Ag, fcc Cu and F₂ molecules.", "Our list of phases has no other structure of this formula, so none was compared.", "Without a U, r²SCAN can turn an insulating oxide or halide with moments into a metal.", "r²SCAN can give a metal moments that are too large, or that the real one lacks, and can choose the wrong order."], "caution": "Some of these results are doubtful; see the notes after them.", "values": {"formation_energy_eV_per_atom": -1.564, "energy_above_hull_meV_per_atom": 128, "cohesive_energy_eV_per_atom": 3.52, "band_gap_eV": 0.0, "states_at_fermi_level_per_eV_per_atom": 0.86, "unenhanced_sommerfeld_coefficient_mJ_per_K2_per_mol_of_atoms": 2.03, "density_g_per_cm3": 4.45, "volume_Å3_per_atom": 14.77, "magnetic_order": "ferromagnetic", "kind_of_order_is_decided_in_this_method": false, "net_moment_μB_per_formula_unit": 3.0, "dimensions_of_bonding": 3, "is_polar": false, "nearest_neighbours_Å": {"Cu–F": 1.95, "Ag–F": 2.44}, "neighbours": {"Ag": "6 F (2 at 2.44 and 4 at 2.52 Å) and 2 Cu at 2.94 Å [AgF₆ octahedron, angles 69 to 111°]", "Cu1": "6 F (2 at 1.95, 2 at 1.96 and 2 at 2.46 Å) [CuF₆ octahedron, uneven bonds, angles 80 to 99°]", "Cu2": "6 F (4 at 1.95 to 1.99 and 2 at 2.25 to 2.51 Å) and 1 Ag at 2.94 Å [CuF₆ octahedron, uneven bonds, angles 81 to 103°]", "F1": "3 Cu (2 at 1.96 and 1 at 2.51 Å, the nearest two 100° apart) and 1 Ag at 2.44 Å", "F2": "3 Cu (2 at 1.95 and 1 at 2.25 Å, the nearest two 97° apart)", "F3": "3 Cu (1 at 1.95, 1 at 1.99 and 1 at 2.46 Å, the nearest two 98° apart) and 1 Ag at 2.52 Å"}, "shortest_distances_of_other_pairs_Å": {"Cu–Cu": 2.92}, "lowest_mixture_of_other_formulas": [{"formula": "CuF2", "space_group": "P2_1/c", "share_of_atoms": 0.923, "formation_energy_eV_per_atom": -1.833, "structure_is_from": "the Materials Project"}, {"formula": "Ag", "share_of_atoms": 0.077}], "energy_above_that_mixture_meV_per_atom": 128}, "structure": {"cell": {"a": 11.123, "b": 5.921, "c": 7.401, "beta": 128.03}, "sites": [["Ag", "2a", 0, 0, 0], ["Cu", "4h", 0, 0.2531, 0.5], ["Cu", "4i", 0.2672, 0, 0.0067], ["F", "4i", 0.0094, 0, 0.338], ["F", "4i", 0.492, 0, 0.6668], ["F", "8j", 0.2315, 0.2419, 0.1558]], "relaxed_in": "r²SCAN", "before_relaxation": {"source": "a calculated one from the Alexandria database", "space_group": "C2/m", "cell": {"a": 11.144, "b": 6, "c": 7.402, "beta": 125.74}, "sites": [["Ag", "2a", 0, 0, 0], ["Cu", "4h", 0, 0.2529, 0.5], ["Cu", "4i", 0.2683, 0, 0.0083], ["F", "4i", 0.0118, 0, 0.3386], ["F", "4i", 0.4943, 0, 0.6706], ["F", "8j", 0.2282, 0.2433, 0.1546]]}}, "notes_on_the_results": {"notes": ["Through its 6 F, Ag shares faces with 2 Cu, and corners with 12 Cu. Through its 6 F, Cu1 shares edges with 6 Cu, and corners with 4 Ag. Through its 6 F, Cu2 shares a face with 1 Ag, edges with 6 Cu, and corners with 2 Ag.", "The magnetic order is undecided, since the lowest states are too close to rank with confidence.", "Its Fermi level lies about 0.1 eV above a gap of about 1.0 eV, with 1 electron between them for every 13 atoms."]}, "run_times": {"relaxation_and_ground_state": ["The learned potential PET-MAD, first guess at the structure, which DFT may not use (13 atoms): 9 s on 4 vCPUs (AMD EPYC).", "r²SCAN single point, 2 runs (13 atoms): 14 s (144 k-points, light settings) and 15 s (48 k-points, spin-polarised) on 4 vCPUs (AMD EPYC).", "r²SCAN single point, 21 runs (spin-polarised): from 9 s (13 atoms, 144 k-points, light settings) to 77 s (26 atoms, 288 k-points) on 16 vCPUs (AMD EPYC), summing to 8.4 min.", "r²SCAN relaxation, 3 runs (spin-polarised): from 32 s (13 atoms, 192 k-points, 8 steps) to 1.7 min (26 atoms, 120 k-points, 7 steps) on 16 vCPUs (AMD EPYC), summing to 3.7 min.", "r²SCAN single point with band energies, 2 runs (13 atoms, 576 k-points, spin-polarised): 26 s (bands at 20 k-points) and 48 s (bands at 334 k-points) on 16 vCPUs (AMD EPYC).", "Together these used 3.6 vCPU-hours."]}}